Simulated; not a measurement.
{"formula": "EuCu", "space_group": "Pnma", "property": "magnetic moments under pressure", "method": {"name": "r²SCAN, from cells of slightly less and more volume with the shape and atoms relaxed, at 0 K", "program": "dft", "known_error": "In our tests of r²SCAN on three strongly magnetic metals, the net moment's fall with pressure was within 12% of the measured one in two of them, but three times too small in YFe₂, and in 29 crystals whose d ln m/d ln V was 1 or more, another meta-GGA found no magnetic order in half, and typically differed by a factor of two in the rest."}, "notes": ["The remaining notes are on the crystal's structure and ground state.", "r²SCAN puts Eu's filled 4f levels too high, which narrows the gap of a compound of divalent Eu or closes it, and its volume can be 5% too small.", "r²SCAN can choose the wrong magnetic order in a metal."], "structure": {"cell": {"a": 7.844, "b": 4.307, "c": 5.871}, "sites": [["Eu", "4c", 0.1783, 0.25, 0.1222], ["Cu", "4c", 0.0293, 0.25, 0.5995]], "relaxed_in": "r²SCAN", "starting_structure": "a calculated one from the Materials Project"}, "values": {"log_moment_slope_with_log_volume": 0.0, "hydrostatic_bulk_modulus_GPa": 37.2}, "ground_state": {"method": "r²SCAN", "program": "dft", "energy_above_hull_meV_per_atom": 0, "magnetic_order": "ferromagnetic"}, "notes_on_the_results": {"notes": ["With 2% less and more volume (steps of 0.02 in ln V), and the shape and atoms relaxed, in the same magnetic order, the pressure changes by +0.78 and −0.71 GPa, which is a bulk modulus of 37.2 GPa. Each 1% of volume changes a by 0.35%, b by 0.20% and c by 0.45%.", "The integral of the spin density's size, which is 3.70 μB per atom, changes by 0.00% when squeezed and by 0.00% when stretched, so d ln m/d ln V is 0.00. The net moment changes by 0.000 and −0.001 μB per formula unit."]}, "run_times": {"this_property": ["r²SCAN relaxation in a fixed cell, 6 runs (8 atoms, 450 k-points, spin-polarised): from 24 s (1 step) to 46 s (3 steps) on 16 vCPUs (AMD EPYC), summing to 3.7 min."]}}